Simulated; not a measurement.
{"formula": "WO3", "space_group": "P-1", "property": "Seebeck coefficient against doping and temperature", "of": {"carriers": "holes"}, "method": {"name": "Boltzmann equation at a constant relaxation time, on r²SCAN's bands with spin–orbit coupling", "program": "The DFT code and BoltzTraP2 26.3.1"}, "notes": ["BoltzTraP2 interpolated the bands from 511 k-points that symmetry leaves distinct, and misses further points near the edges by about 1 meV.", "Each mass is that of one parabolic band with as many holes and the same conductivity or Seebeck coefficient.", "While one sign of carrier conducts, the coefficient depends on how the relaxation time changes with energy, and not on its length. The second set of values has scattering in proportion to the density of states, which in doped crystals missed measurements by more, nearly always falling short, and sometimes had the wrong sign.", "Doping only moves the Fermi level in the static crystal's bands, which is crude at 10²¹ per cm³. Phonon drag and polarons are left out, and whether the crystal can be so doped or so heated isn't calculated.", "The remaining notes are on the crystal's structure and ground state.", "The gap in r²SCAN is typically 20 to 30% too narrow, by our tests."], "caution": "Some of these results are doubtful; see the notes after them.", "values": {"net_doping_per_cm3": [1e+18, 1e+19, 1e+20, 1e+21], "seebeck_coefficient_microvolt_per_K": {"300 K": [727, 529, 332, 148], "600 K": [819, 621, 423, 231], "900 K": [862, 664, 466, 270]}, "seebeck_coefficient_with_scattering_by_density_of_states_microvolt_per_K": {"300 K": [683, 485, 290, 109], "600 K": [770, 572, 374, 186], "900 K": [822, 624, 426, 233]}, "seebeck_coefficient_by_axis_microvolt_per_K": {"best conducting": {"300 K": [719, 520, 323, 134], "600 K": [795, 597, 399, 206], "900 K": [837, 639, 441, 245]}, "second": {"300 K": [725, 527, 329, 139], "600 K": [806, 608, 410, 218], "900 K": [847, 648, 450, 254]}, "third": {"300 K": [945, 749, 558, 360], "600 K": [955, 756, 556, 342], "900 K": [944, 746, 546, 340]}}, "conductivity_over_relaxation_time_1e18_per_ohm_m_s": {"300 K": [0.0092, 0.092, 0.92, 9.1], "600 K": [0.0091, 0.091, 0.91, 9.0], "900 K": [0.0088, 0.088, 0.88, 8.7]}, "conductivity_over_relaxation_time_by_axis_1e18_per_ohm_m_s": {"best conducting": {"300 K": [0.017, 0.17, 1.7, 16], "600 K": [0.014, 0.14, 1.4, 14], "900 K": [0.012, 0.12, 1.2, 12]}, "second": {"300 K": [0.01, 0.1, 1.0, 10], "600 K": [0.0093, 0.093, 0.93, 9.1], "900 K": [0.0084, 0.084, 0.84, 8.2]}, "third": {"300 K": [0.00075, 0.0075, 0.078, 1.4], "600 K": [0.0034, 0.034, 0.35, 4.3], "900 K": [0.0054, 0.055, 0.55, 6.0]}}, "fermi_level_below_the_valence_band_top_eV": {"300 K": [-0.15, -0.09, -0.03, 0.05], "600 K": [-0.36, -0.24, -0.12, 0.01], "900 K": [-0.59, -0.41, -0.23, -0.04]}, "conductivity_mass_in_electron_masses": {"300 K": [3.1, 3.1, 3.1, 3.1], "600 K": [3.1, 3.1, 3.1, 3.1], "900 K": [3.2, 3.2, 3.2, 3.2]}, "seebeck_mass_in_electron_masses": {"300 K": [6.1, 6.1, 6.1, 6.0], "600 K": [6.2, 6.2, 6.2, 6.3], "900 K": [5.8, 5.8, 5.8, 5.7]}, "highest_power_factor_over_relaxation_time_1e10_W_per_m_K2_s": {"300 K": 20, "600 K": 48, "900 K": 63}, "doping_at_that_power_factor_per_cm3": {"300 K": 1e+21, "600 K": 1e+21, "900 K": 1e+21}, "seebeck_coefficient_at_that_power_factor_microvolt_per_K": {"300 K": 148, "600 K": 231, "900 K": 270}, "gap_of_these_bands_eV": 2.06}, "structure": {"cell": {"a": 7.361, "b": 7.525, "c": 7.734, "alpha": 89.02, "beta": 89.31, "gamma": 89.33}, "sites": [["W", "2i", 0.2429, 0.022, 0.284], ["W", "2i", 0.2488, 0.5244, 0.2167], ["W", "2i", 0.2514, 0.5292, 0.7192], ["W", "2i", 0.257, 0.0267, 0.7815], ["O", "2i", -0.0001, 0.9667, 0.2828], ["O", "2i", 0.0019, 0.4663, 0.7805], ["O", "2i", 0.2178, 0.5351, 0.4947], ["O", "2i", 0.2154, 0.0342, 1.0052], ["O", "2i", 0.2169, 0.2586, 0.276], ["O", "2i", 0.214, 0.7588, 0.7693], ["O", "2i", 0.2855, 0.7589, 0.2246], ["O", "2i", 0.2835, 0.2585, 0.731], ["O", "2i", 0.2823, 0.488, 0.9947], ["O", "2i", 0.2843, 0.9871, 0.5054], ["O", "2i", 0.4979, 0.4655, 0.282], ["O", "2i", 0.4996, 0.0331, 0.2153]], "relaxed_in": "r²SCAN", "starting_structure": "a measured one from the Crystallography Open Database"}, "ground_state": {"method": "r²SCAN", "program": "dft", "energy_above_hull_meV_per_atom": 0, "magnetic_order": "none"}, "notes_on_the_results": {"notes": ["The bands have a gap of 2.06 eV, against a gap of 2.11 eV without spin–orbit coupling.", "Within 0.3 eV of their top, the valence bands have maxima at Γ (one valley), at the zone-boundary point k = (0, 0, 0.5) (one valley, 0.02 eV lower), at Γ (one valley, shared by 2 bands, 0.11 eV lower), at Γ (one valley, 0.13 eV lower) and further off at other points. Here k is in the reciprocal axes of the conventional cell. Valleys with a barrier of under 15 meV between them count as one.", "The values without an axis are for grains of all orientations side by side. In so low a symmetry the axes are the conductivity's principal ones, which are found anew at each doping and temperature. It can conduct under 5% as well along the third as it does at best, so the coefficient there is of little use.", "The highest power factor is sought among the dopings of 10¹⁷ to 10²¹ per cm³ that give the coefficient the carriers' own sign, and leave the Fermi level within 0.5 eV of the gap. At 300, 600 and 900 K it is still rising at one of those limits."], "on_the_method": {"known_error": "In our only tests with gaps over 1 eV in r²SCAN, on three oxides and TiCoSb, whose gaps reach 2.2 eV, it fell short of all 14 measured coefficients, typically by a third."}}, "run_times": {"this_property": ["r²SCAN+SOC single point with band energies, 5 runs (32 atoms, 3×3×3 k-mesh): from 66 s (bands at 50 k-points) to 2.2 min (bands at 131 k-points) on 16 vCPUs (AMD EPYC), summing to 9.3 min.", "BoltzTraP2, band interpolation and Boltzmann transport (32 atoms, 30 bands, 511 irreducible k-points): 11 s on 4 vCPUs (AMD EPYC).", "BoltzTraP2, band interpolation and search for valleys (32 atoms, 30 bands, 511 irreducible k-points): 6 s on 4 vCPUs (AMD EPYC).", "Together these used 2.5 vCPU-hours."]}}